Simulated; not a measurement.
{"material": "Pm-3n V₃Ge(100) on Fm-3m NdS(100)", "family": "joints between two conductors", "design": {"substrate": "NdS", "film": "V3Ge", "fit": 1}, "method": "One abrupt interface between two stoichiometric slabs in vacuum, at 0 K, with the film strained to the substrate. Indices are on the axes of each space group's standard setting. Each crystal was relaxed beforehand in r²SCAN+rVV10 in VASP. The learned potential PET-MAD ranked its faces and endings, and with D3 chose the arrangement, and but for magnetic metals and some other magnets set the film's thinning and inner displacements and each slab's far face, which DFT holds as they are. r²SCAN+rVV10 in our DFT code (PAW, 480 eV, dipole correction) relaxed up to 6 Å on each side of the interface, and the same atoms of each slab alone, for up to three pairs of endings. The values are those of the pair with the highest work of separation less the cost of its two cuts, which is the potential's less what the bare slabs gain in DFT.", "check_against_measurements": {"summary": "The works were compared with published values for 30 pairs. The 6 pairs of solid elements, whose values rest on estimated surface energies, were 0.27 J/m² off (root mean square), but the 24 of a metal on a carbide, nitride or boride, mostly measured as liquid drops and then raised by 28% (the median by which the solid metals' calculated surface energies exceed their liquids' measured surface tensions), were 1.3 J/m² too high on average, and their differences hardly beat predicting none (1.15 against 1.26 J/m²). The work functions of 41 faces, nearly all of elements, were 0.31 eV off, and 0.11 eV too low on average. Works between other compounds, and the distance, are unchecked. About a fifth of the library was added after this comparison: most of its magnets, ordered alloys and semimetals, every crystal of over 24 atoms, and those with Pr, Nd or a noble gas.", "properties": {"work of separation": {"bar": "missed, with an error in a change of 1.18 J/m², against a bar of 0.45 and 1.44 for predicting no change", "least_change_taken_as_resolved": "1.45 J/m²"}, "contact potential": {"bar": "missed, with an error in a change of 0.41 eV, against a bar of 0.30 and 0.82 for predicting no change", "least_change_taken_as_resolved": "0.45 eV"}}}, "warnings": ["V₃Ge is taken to have no magnetic order, and so has no spin here, whether or not r²SCAN would give it a moment.", "The 4f electrons of Nd are held in the core, as for a trivalent atom, by pslibrary's PAW files with an added f projector that was set by agreement with VASP.", "Nothing tests how far the two crystals would react in time, or whether this interface could be grown. Other faces, endings or oxygen contents can give very different values."], "substrate": {"formula": "NdS", "space_group": "Fm-3m", "lattice_lengths_A": [5.735, 5.735, 5.735], "face": "(100)", "cells_in_the_ending": 1, "outer_planes_before_relaxing": "NdS, NdS at 2.9 Å", "on_the_relaxed_bare_face": "each element's outermost atom lies at a depth of 0.0 Å for S and 0.3 Å for Nd", "bare_work_function_eV": 2.28}, "film": {"formula": "V3Ge", "space_group": "Pm-3n", "lattice_lengths_A": [4.73, 4.73, 4.73], "face": "(100)", "cells_in_the_ending": 1, "outer_planes_before_relaxing": "V, V₂Ge at 1.2 Å, V at 2.4 Å", "on_the_relaxed_bare_face": "each element's outermost atom lies at a depth of 0.0 Å for V and 1.1 Å for Ge", "note": "The lattice lengths are the unstrained crystal's, and the bare levels the strained film's.", "bare_work_function_eV": 3.6}, "fit": "4 cells of V₃Ge(100) on 5 of NdS(100), with [001] along [01-3], in 82.2 Å² and 130 atoms; the film is strained by −4.1% and −4.1% in the plane and +3.2% along its normal", "values": {"work_of_separation_J_per_m2": 1.85, "shortest_distance_across_A": 2.32, "contact_potential_eV": 1.33}, "standard_errors": {}, "definitions": {"work_of_separation_J_per_m2": "The energy to part the interface into two relaxed slabs, with the film still strained.", "shortest_distance_across_A": "The shortest distance between an atom of the substrate and one of the film.", "contact_potential_eV": "The film's work function less the substrate's, on the bare faces that join."}, "search": ["the learned potential PET-MAD, with D3's dispersion, relaxed 32 placings of 2 pairs of endings, and has a work of separation of 2.01 J/m² for this one", "NdS ends, before relaxing and in one cell of its face, in NdS, NdS at 2.9 Å", "V₃Ge ends, before relaxing and in one cell of its face, in V, V₂Ge at 1.2 Å, V at 2.4 Å", "the potential has no spin, and was given La in place of Nd"], "other_endings": ["in the same DFT with V₃Ge ending in V₂Ge, V at 1.2 Å, V₂Ge at 2.4 Å, which ranks 0.08 J/m² behind: contact potential +1.93 eV and work of separation 1.74 J/m², with a bare work function of 4.21 eV for V₃Ge and V–S nearest across (its joined cell's furthest atom, of Nd, moved 0.45 Å)"], "bonding": "shortest distance across 2.32 Å (V–S, the film's atom first); contacts within 1.17 times their covalent radii and 0.7 Å of both atoms' shortest: V–S 7.3 per nm² at 2.32–2.60 Å, V–Nd 6.1 per nm² at 2.79–3.51 Å, Ge–Nd 4.9 per nm² at 3.22–3.61 Å", "structure": {"cell_A": [[4.056, 8.111, 0.0], [-8.111, 4.056, 0.0], [0.0, 0.0, 38.4]], "symbols": "Nd S Nd S Nd S Nd S Nd S Nd S Nd S Nd S Nd S Nd S Nd S Nd S Nd S Nd S Nd S Nd S Nd S Nd S Nd S Nd S Nd S Nd S Nd S Nd S Nd S V V Ge V V V Ge V V V Ge V V V Ge V V V Ge V V V Ge V V V Ge V V V Ge V V V Ge V V V Ge V V V Ge V V V Ge V V V Ge V V V Ge V V V Ge V V V Ge V V V Ge V V V Ge V V V Ge V V V Ge V", "substrate_atoms": 50, "positions_from_the_learned_potential_A": [[-4.06, 4.06, 7.01], [-2.03, 6.09, 6.75], [-2.03, 6.09, 9.82], [-4.06, 4.06, 9.83], [-4.06, 4.06, 12.77], [-2.03, 6.08, 12.77], [-2.04, 6.09, 15.8], [-4.06, 8.1, 15.8], [-4.1, 3.94, 18.76], [-2.13, 6.15, 18.91], [-4.06, 8.12, 7.01], [-2.03, 10.15, 6.75], [-2.03, 10.14, 9.82], [-4.06, 8.12, 9.83], [-4.06, 8.11, 12.77], [-2.03, 10.14, 12.77], [-2.02, 10.12, 15.69], [-8.1, 4.06, 15.76], [-4.14, 8.11, 19.1], [-2.02, 9.98, 18.51], [-0.0, 0.01, 7.01], [-6.08, 6.09, 6.75], [-6.08, 6.09, 9.82], [-0.0, 0.01, 9.83], [0.0, 0.0, 12.77], [-6.08, 6.08, 12.77], [-6.08, 6.09, 15.74], [-0.01, 4.07, 15.77], [-7.94, 4.0, 18.86], [-6.16, 6.18, 18.62], [-0.0, 4.06, 7.01], [2.03, 6.09, 6.75], [2.03, 6.09, 9.82], [-0.0, 4.06, 9.83], [-0.0, 4.06, 12.77], [2.03, 6.08, 12.77], [2.04, 6.08, 15.68], [0.0, 8.1, 15.73], [-0.11, 4.23, 18.83], [2.11, 6.11, 18.49], [-0.0, 8.12, 7.01], [-2.03, 2.04, 6.75], [-2.03, 2.03, 9.82], [-0.0, 8.12, 9.83], [-0.0, 8.11, 12.77], [-2.03, 2.03, 12.77], [-2.02, 2.03, 15.76], [-4.06, 4.06, 15.76], [0.1, 8.07, 18.72], [-1.93, 1.97, 18.66], [-1.63, 6.7, 31.58], [0.65, 5.56, 31.57], [0.52, 8.16, 31.65], [-1.51, 9.18, 30.52], [0.03, 7.17, 29.24], [1.01, 9.15, 29.24], [-2.52, 7.15, 29.19], [-1.51, 9.18, 28.04], [-1.54, 6.66, 26.82], [0.55, 5.61, 26.82], [0.52, 8.16, 26.82], [-1.5, 9.19, 25.61], [0.01, 7.21, 24.34], [1.01, 9.13, 24.34], [-2.52, 7.16, 24.46], [-1.54, 9.19, 23.12], [-1.56, 6.69, 21.39], [0.53, 5.61, 22.06], [0.47, 8.19, 21.89], [-1.48, 9.53, 20.78], [-3.66, 2.65, 31.58], [-1.38, 1.51, 31.57], [-1.51, 4.11, 31.65], [-3.54, 5.12, 30.52], [-2.0, 3.12, 29.24], [-1.01, 5.09, 29.24], [-4.55, 3.09, 29.19], [-3.54, 5.12, 28.04], [-3.57, 2.6, 26.82], [-1.48, 1.56, 26.82], [-1.51, 4.11, 26.82], [-3.53, 5.11, 25.61], [-1.97, 3.13, 24.35], [-1.03, 5.07, 24.35], [-4.54, 3.1, 24.39], [-3.41, 5.12, 23.14], [-3.6, 2.65, 21.98], [-1.61, 1.56, 21.12], [-1.42, 4.03, 21.83], [-3.44, 5.2, 20.82], [-5.69, 8.73, 31.58], [-3.41, 7.59, 31.57], [-3.54, 10.19, 31.65], [2.55, 7.15, 30.52], [-4.03, 9.2, 29.24], [-3.04, 11.18, 29.24], [1.53, 5.12, 29.19], [2.55, 7.15, 28.04], [-5.6, 8.69, 26.82], [-3.5, 7.64, 26.82], [-3.54, 10.19, 26.82], [2.54, 7.15, 25.6], [-4.03, 9.24, 24.39], [-3.05, 11.16, 24.37], [1.52, 5.12, 24.42], [2.5, 7.18, 23.13], [-5.62, 8.63, 22.09], [-3.41, 7.66, 22.15], [-3.63, 10.22, 21.87], [2.24, 6.72, 20.76], [-7.72, 4.67, 31.58], [-5.44, 3.53, 31.57], [-5.57, 6.14, 31.65], [0.52, 3.09, 30.52], [-6.06, 5.15, 29.24], [-5.07, 7.12, 29.24], [-0.49, 1.06, 29.19], [0.52, 3.09, 28.04], [-7.62, 4.63, 26.82], [-5.53, 3.58, 26.82], [-5.56, 6.14, 26.82], [0.52, 3.08, 25.61], [-6.07, 5.12, 24.45], [-5.05, 7.14, 24.45], [-0.49, 1.05, 24.45], [0.53, 3.03, 23.14], [-7.75, 4.68, 22.05], [-5.56, 3.61, 22.0], [-5.44, 6.1, 22.12], [0.73, 2.74, 20.82]], "relaxed_positions_A": [[-4.06, 4.06, 7.01], [-2.03, 6.09, 6.75], [-2.03, 6.09, 9.82], [-4.06, 4.06, 9.83], [-4.06, 4.06, 12.77], [-2.03, 6.08, 12.77], [-2.04, 6.06, 15.75], [-4.04, 8.1, 15.71], [-4.04, 3.79, 18.42], [-2.16, 6.09, 18.77], [-4.06, 8.12, 7.01], [-2.03, 10.15, 6.75], [-2.03, 10.14, 9.82], [-4.06, 8.12, 9.83], [-4.06, 8.11, 12.77], [-2.03, 10.14, 12.77], [-1.98, 10.13, 15.62], [-8.08, 4.05, 15.66], [-4.1, 8.13, 18.9], [-2.01, 9.96, 18.37], [-0.0, 0.01, 7.01], [-6.08, 6.09, 6.75], [-6.08, 6.09, 9.82], [-0.0, 0.01, 9.83], [0.0, 0.0, 12.77], [-6.08, 6.08, 12.77], [-6.06, 6.07, 15.68], [0.02, 4.05, 15.66], [-7.93, 3.97, 18.67], [-6.09, 6.13, 18.52], [-0.0, 4.06, 7.01], [2.03, 6.09, 6.75], [2.03, 6.09, 9.82], [-0.0, 4.06, 9.83], [0.0, 4.06, 12.77], [2.03, 6.08, 12.77], [2.05, 6.09, 15.62], [0.01, 8.08, 15.63], [-0.08, 4.26, 18.6], [2.13, 6.1, 18.37], [-0.0, 8.12, 7.01], [-2.03, 2.04, 6.75], [-2.03, 2.03, 9.82], [-0.0, 8.12, 9.83], [0.0, 8.11, 12.77], [-2.03, 2.03, 12.77], [-2.0, 2.01, 15.67], [-4.03, 4.05, 15.6], [0.11, 8.06, 18.55], [-1.87, 1.95, 18.45], [-1.67, 6.75, 31.48], [0.61, 5.61, 31.48], [0.48, 8.21, 31.56], [-1.55, 9.22, 30.43], [-0.01, 7.22, 29.15], [0.98, 9.2, 29.15], [-2.56, 7.2, 29.1], [-1.55, 9.22, 27.95], [-1.58, 6.71, 26.73], [0.51, 5.66, 26.73], [0.48, 8.21, 26.73], [-1.53, 9.24, 25.48], [-0.0, 7.24, 24.24], [0.95, 9.18, 24.23], [-2.54, 7.22, 24.36], [-1.57, 9.26, 22.99], [-1.6, 6.68, 21.24], [0.49, 5.64, 21.98], [0.42, 8.23, 21.75], [-1.45, 9.66, 20.63], [-3.7, 2.7, 31.48], [-1.42, 1.55, 31.48], [-1.55, 4.16, 31.56], [-3.58, 5.17, 30.43], [-2.04, 3.17, 29.15], [-1.05, 5.14, 29.15], [-4.59, 3.14, 29.1], [-3.57, 5.17, 27.95], [-3.61, 2.65, 26.73], [-1.51, 1.6, 26.73], [-1.55, 4.16, 26.73], [-3.56, 5.17, 25.49], [-2.01, 3.18, 24.25], [-1.08, 5.11, 24.25], [-4.58, 3.16, 24.28], [-3.44, 5.19, 22.99], [-3.64, 2.7, 21.87], [-1.69, 1.59, 20.83], [-1.47, 4.05, 21.66], [-3.55, 5.29, 20.72], [-5.73, 8.78, 31.48], [-3.45, 7.64, 31.48], [-3.58, 10.24, 31.56], [2.51, 7.2, 30.43], [-4.07, 9.25, 29.15], [-3.08, 11.23, 29.15], [1.5, 5.17, 29.1], [2.51, 7.2, 27.95], [-5.63, 8.73, 26.73], [-3.54, 7.69, 26.73], [-3.57, 10.24, 26.73], [2.49, 7.18, 25.49], [-4.08, 9.29, 24.28], [-3.09, 11.2, 24.28], [1.49, 5.14, 24.35], [2.43, 7.17, 23.0], [-5.63, 8.66, 22.01], [-3.47, 7.71, 22.02], [-3.65, 10.26, 21.77], [2.17, 6.69, 20.62], [-7.76, 4.72, 31.48], [-5.48, 3.58, 31.48], [-5.61, 6.18, 31.56], [0.48, 3.14, 30.43], [-6.1, 5.19, 29.15], [-5.11, 7.17, 29.15], [-0.53, 1.11, 29.1], [0.48, 3.14, 27.95], [-7.66, 4.68, 26.73], [-5.57, 3.63, 26.73], [-5.6, 6.18, 26.73], [0.46, 3.11, 25.51], [-6.11, 5.17, 24.36], [-5.09, 7.16, 24.35], [-0.55, 1.09, 24.36], [0.46, 3.09, 23.01], [-7.86, 4.7, 21.96], [-5.65, 3.68, 21.86], [-5.53, 6.15, 22.08], [0.67, 2.47, 20.63]], "largest_force_eV_per_A": 0.036}, "run_times": ["structure search with the learned potential PET-MAD and D3 (130 atoms): 328 s on 16 vCPUs (AMD EPYC).", "r²SCAN+rVV10 relaxation of a slab in our DFT code, 5 runs (50 to 130 atoms): 84 to 656 s each on 16 vCPUs (Intel Xeon).", "r²SCAN+rVV10 single point of a slab in our DFT code, 5 runs (50 to 130 atoms): 48 to 956 s each on 16 vCPUs (Intel Xeon)."]}